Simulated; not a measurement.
{"formula": "Ca3MgZn3", "space_group": "C2/m", "property": "plasma frequency and Fermi velocity", "method": {"name": "r²SCAN", "program": "The DFT code and BoltzTraP2 26.3.1", "known_error": "In our tests on 28 metals, its plasma frequencies missed the measured ones by 13% in the median and were mostly too high, most of all in the magnets Fe and FeSn, at 1.7 and 2.6 times the measured."}, "notes": ["BoltzTraP2 interpolated the bands from 11089 irreducible k-points. The sums over the Fermi surface are at 300 K, without spin–orbit coupling. The plasma frequency is Drude's, unscreened. All electrons are taken to have one mean free path λ, which isn't calculated. Correlations that make electrons heavier are left out."], "structure": {"cell": {"a": 11.922, "b": 4.363, "c": 14.825, "beta": 110.48}, "sites": [["Ca", "4i", 0.0116, 0, 0.3722], ["Ca", "4i", 0.1105, 0, 0.9243], ["Ca", "4i", 0.2393, 0, 0.2263], ["Mg", "4i", 0.2604, 0, 0.5862], ["Zn", "4i", 0.3881, 0, 0.458], ["Zn", "4i", 0.406, 0, 0.924], ["Zn", "4i", 0.4606, 0, 0.7713]], "relaxed_in": "r²SCAN", "starting_structure": "a calculated one from the Alexandria database"}, "values": {"plasma_frequency_eV": 3.99, "rms_fermi_velocity_1e5_m_per_s": 4.79, "resistivity_times_mean_free_path_1e-16_ohm_m2": 16.4, "lowest_plasma_frequency_eV": 3.33, "highest_plasma_frequency_eV": 4.67, "resistivity_times_mean_free_path_along_best_axis_1e-16_ohm_m2": 13.1, "resistivity_times_mean_free_path_along_worst_axis_1e-16_ohm_m2": 21.2}, "ground_state": {"method": "r²SCAN", "program": "dft", "energy_above_hull_meV_per_atom": 23, "magnetic_order": "none"}, "notes_on_the_results": {"notes": ["The plasma frequency is 4.67 eV along b, 3.86 at 2° from [101] and 3.33 at 15° from [10−1], with a root mean square of 3.99. On their own k-mesh, these sums have 0.69 states per eV and atom at the Fermi level.", "The resistivity times λ is 13.1 × 10⁻¹⁶ Ω m² along b, 16.9 at 17° from the normal to the ab plane and 21.2 at 17° from a, with a harmonic mean of 16.4."]}, "run_times": {"this_property": ["r²SCAN single point with band energies, 17 runs (14 atoms, 144 k-points): from 12 s (bands at 82 k-points) to 2.0 min (bands at 1,848 k-points) on 16 vCPUs (AMD EPYC), summing to 19 min.", "BoltzTraP2, band interpolation and Boltzmann transport, 4 runs (14 atoms, 9 bands): from 3 s (82 irreducible k-points) to 10 s (1,178 irreducible k-points) on 4 vCPUs (Intel Xeon), summing to 23 s.", "BoltzTraP2, band interpolation and Boltzmann transport, 2 runs (14 atoms, 9 bands): 36 s (3,749 irreducible k-points) and 5.8 min (11,089 irreducible k-points) on 32 vCPUs.", "Together these used 8.6 vCPU-hours."]}}